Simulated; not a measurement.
{"formula": "Y2Rh12Si7", "space_group": "P-3", "property": "orbital make-up of the electronic states", "method": {"name": "r²SCAN, with Löwdin's projections of the states", "program": "our DFT code", "known_error": "In our tests on 61 crystals, our DFT code and VASP agreed within 0.05 eV on a centre and 1 point on a share nine times in ten, but another choice of orbitals often changes a share by 10 to 60% of itself, and typically moves a centre by 0.1 eV, or by 0.3 for an early metal's d and 0.7 for a metal's p."}, "notes": ["Our DFT code projects the states on free atoms' orbitals, made orthogonal by Löwdin's method, and our own script averages over energy, so counts and shares are approximate.", "A shell's centre is the mean energy of the middle 80% of its filled states, over all its element's atoms, and its marks are the means around their 10% and 90% points. Its count includes its share of the bonds, so a formally empty shell has one too.", "Energies are from the Fermi level, and states are counted down to −12 eV, or −17 for Y 4d and Si 3p. A shell may have gaps between its marks, so its centre is a mean and needn't be a level. Weight in a distant band can pull a mark far out, and the centre too.", "Densities of states are of both spins, and are converged to about 5%, except beside narrow peaks and in dips. Those at the Fermi level are averaged over about 0.1 eV, so beside a steep edge they take in its tail.", "The rest of the states lies in shells that aren't named, such as most elements' outer s, or in no orbital, as between the atoms. Most metals' empty p shells aren't projected on, so their neighbours' counts and shares take in part of that weight.", "The d shell of Y is wide enough to take in part of the neighbours' states, so its weight in the filled states and at the Fermi level can be too high."], "values": {"filled_shells": {"Y 4d": {"electrons_per_atom": 2.0, "centre_eV": -2.87, "lower_mark_eV": -7.4, "upper_mark_eV": -0.6}, "Rh 4d": {"electrons_per_atom": 8.4, "centre_eV": -2.94, "lower_mark_eV": -5.4, "upper_mark_eV": -1.1}, "Si 3p": {"electrons_per_atom": 2.7, "centre_eV": -4.16, "lower_mark_eV": -6.0, "upper_mark_eV": -1.1}}, "states_at_the_fermi_level_per_eV_per_atom": 0.3, "mean_states_per_eV_per_atom_in_ranges_from_the_fermi_level": {"−1.5 to 0 eV": 0.8, "−0.3 to 0 eV": 0.35, "0 to 0.3 eV": 0.26, "0 to 1.5 eV": 0.4}, "shares_at_the_fermi_level_percent": {"Rh 4d": 60, "Si 3p": 21, "Y 4d": 9, "the rest": 11}, "states_at_the_fermi_level_per_eV_per_atom_of_its_element": {"Y 4d": 0.27, "Rh 4d": 0.31, "Si 3p": 0.18}}, "structure": {"cell": {"a": 9.66, "c": 3.833}, "sites": [["Y", "2d", "1/3", "2/3", 0.249], ["Rh", "6g", 0.0626, 0.4431, 0.7483], ["Rh", "6g", 0.1191, 0.2622, 0.2441], ["Si", "1a", 0, 0, 0], ["Si", "6g", 0.1098, 0.7098, 0.7485]], "relaxed_in": "r²SCAN", "starting_structure": "a calculated one from the Alexandria database"}, "ground_state": {"method": "r²SCAN", "program": "our DFT code", "energy_above_hull_meV_per_atom": 0, "magnetic_order": "none"}, "notes_on_the_results": {"notes": ["Within 1.5 eV of the Fermi level the density of states, per eV and atom and averaged over about 0.1 eV, is highest (1.50) at −1.45 eV. Within 1.5 eV of the Fermi level it is lowest (0.19) at +0.40 eV."]}, "run_times": {"this_property": ["Our DFT code, r²SCAN single point with density of states (21 atoms, 225 k-points, 1,088-point k-mesh for the density of states): 1.9 min on 16 vCPUs (Intel Xeon)."]}}